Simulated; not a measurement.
{"formula": "Fe2C", "space_group": "Pnnm", "property": "plasma frequency and Fermi velocity", "method": {"name": "r²SCAN", "program": "The DFT code and BoltzTraP2 26.3.1", "known_error": "In our tests on 28 metals, its plasma frequencies missed the measured ones by 13% in the median and were mostly too high, most of all in the magnets Fe and FeSn, at 1.7 and 2.6 times the measured."}, "notes": ["BoltzTraP2 interpolated the bands from 564 irreducible k-points. The sums over the Fermi surface are at 300 K, without spin–orbit coupling. The plasma frequency is Drude's, unscreened. All electrons are taken to have one mean free path λ, which isn't calculated. Correlations that make electrons heavier are left out.", "These are the figures of the magnetic order that is given, and can change much with that order.", "The remaining notes are on the crystal's structure and ground state.", "r²SCAN puts the magnetic metals Cr, Fe and Co too low in energy beside many of their compounds, so one that has been made can seem unstable, most of all where that element is among its competing phases.", "r²SCAN can give a metal moments that are too large, or that the real one lacks, and can choose the wrong order."], "caution": "The crystal's structure or ground state is in some doubt; see the notes after the results.", "values": {"plasma_frequency_eV": 3.85, "rms_fermi_velocity_1e5_m_per_s": 3.19, "resistivity_times_mean_free_path_1e-16_ohm_m2": 11.8, "lowest_plasma_frequency_eV": 3.45, "highest_plasma_frequency_eV": 4.3, "resistivity_times_mean_free_path_along_best_axis_1e-16_ohm_m2": 10.2, "resistivity_times_mean_free_path_along_worst_axis_1e-16_ohm_m2": 13.5, "spin_polarisation_of_current_percent": -13}, "structure": {"cell": {"a": 4.215, "b": 4.815, "c": 2.798}, "sites": [["Fe", "4g", 0.2492, 0.3419, 0], ["C", "2a", 0, 0, 0]], "relaxed_in": "r²SCAN", "starting_structure": "a calculated one from the Materials Project"}, "ground_state": {"method": "r²SCAN", "program": "dft", "energy_above_hull_meV_per_atom": 199, "magnetic_order": "ferromagnetic", "kind_of_order_is_decided_in_this_method": false}, "notes_on_the_results": {"notes": ["The plasma frequency is 4.30 eV along a, 3.75 along b and 3.45 along c, with a root mean square of 3.85.", "The resistivity times λ is 10.2 × 10⁻¹⁶ Ω m² along a, 12.2 along b and 13.5 along c, with a harmonic mean of 11.8.", "The mean plasma frequency is 2.54 eV for the majority spin and 2.89 eV for the minority spin, which add in squares. In these sums the two spins have 0.09 and 0.44 states per eV and atom, with root-mean-square velocities of 5.12 and 2.63 × 10⁵ m/s. With one relaxation time, the current's spin polarisation is 13%, in favour of the minority spin.", "The remaining notes are on the crystal's structure and ground state.", "The magnetic order is undecided, since the lowest states are too close to rank with confidence."]}, "run_times": {"this_property": ["r²SCAN single point with band energies, 3 runs (6 atoms, 1,728 k-points, spin-polarised): from 8 s (bands at 216 k-points) to 14 s (bands at 564 k-points) on 16 vCPUs (AMD EPYC), summing to 33 s.", "BoltzTraP2, band interpolation and Boltzmann transport, 2 runs (6 atoms): 10 s (9 bands, 216 irreducible k-points) and 10 s (10 bands, 564 irreducible k-points) on 4 vCPUs (AMD EPYC).", "Together these used 10 vCPU-minutes."]}}